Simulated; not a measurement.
{"material": "amorphous SiO₂/largely crystalline HfO₂ with an oxide layer of 50% Dy and 50% Pa", "family": "dipole layers between amorphous silica and largely crystalline hafnia", "design": {"dopant": "Dy", "codopant": "Pa", "share": 50}, "added_cations_1e14_per_cm2": {"Dy": 3.63, "Pa": 3.63}, "method": "Learned potentials made this structure. NEP89 quenched the two films, and PET-MAD relaxed them, and then, with every mass set to 25 u, melted the middle of the stack at 5000 K, held it at 3200 K for 4.5 ps, cooled it to 1400 K in 9 ps and then to 100 K, and relaxed it. r²SCAN in our DFT code at 500 eV (PAW, Γ point, dipole correction) then relaxed it for up to 12 steps, towards 0.12 eV/Å. Atoms tagged 0 stayed where the potentials put them, and those tagged 2 moved as one body. The undoped stacks' and crystalline oxides' values were calculated beforehand in our DFT code, with the same PAW files. A threshold shift is the vacuum step of a blank, which is the same stack with a layer of HfO₂, less this stack's. The learned potential is poor for open 4f shells, so it melted Y in place of Dy, and only the DFT relaxation tells the two apart. There Dy is trivalent, with its 4f electrons held in the core, so their levels are left out of the gap.", "check_against_measurements": "This method missed its check: for six elements, differences between mean shifts were 0.32 V off, where 0.25 was allowed and predicting no change gives 0.44. That supports a large change's direction, and not its size. The other quantities are unchecked. Measured with Dy alone, in other stacks: about −0.25 V from a 1 nm cap, of which an unknown share reached the interface (Van Elshocht et al., Journal of Vacuum Science and Technology B 27, 209, 2009). No measured shift was compared for Pa.", "limits": "There is no silicon channel, gate metal or fixed charge, and the layer was put at the interface by hand. The potentials have no explicit long-range electrostatics. PET-MAD's energies favour large dipoles more than r²SCAN's do, so it probably exaggerates differences between layers. The slab's free faces can set its gap. The melt's height is fixed by an assumed volume for each oxide, which the added thickness mostly repeats.", "note": "This is one small glass. Its step scatters from glass to glass by 0.6 to 1.2 V, depending on the layer, so only the mean of many is a prediction. A state's shares are as our DFT code divides it among the atoms, and another division would give other shares.", "caution": "Some of these results are doubtful; see the notes after them.", "zero_of_the_shifts": "The blank only adds HfO₂ to HfO₂, which should shift nothing, yet its vacuum step lies 0.26 ± 0.05 V from that of the stack with no layer, for an unknown cause. So the zero of these shifts is unsure by about that much, and those from the blank were mostly more negative than the measured ones. This layer's mean shift is negative from the blank and positive from the stack with no layer, so the calculation doesn't show which way it moves a threshold.", "threshold_shift_of_all_cells_V": {"mean": -0.192, "standard_error": 0.068, "cells": 128, "mean_from_the_stack_with_no_layer": 0.073}, "r2SCAN": {"vacuum_step_hafnia_less_silica_eV": -2.301, "slab_gap_eV": 2.406, "highest_filled_state_shares": {"Si": 0.03, "O": 0.96, "Hf": 0.0, "Dy": 0.01, "Pa": 0.0}, "lowest_empty_state_shares": {"Si": 0.0, "O": 0.1, "Hf": 0.01, "Dy": 0.0, "Pa": 0.89}, "threshold_shift_V": 0.674, "largest_force_left_eV_per_angstrom": 0.114, "dopants": {"Dy": {"effective_coordination_number": 5.3, "oxygen_bond_angstrom": 2.259, "share_of_its_oxygens_on_Si": 0.54, "share_of_its_oxygens_on_Hf": 0.5}, "Pa": {"effective_coordination_number": 5.97, "oxygen_bond_angstrom": 2.23, "share_of_its_oxygens_on_Si": 0.44, "share_of_its_oxygens_on_Hf": 0.64}}, "Si_O_Si_bridges": 40, "oxygens_on_one_Si": 16, "O_O_bonds": 0}, "structure_from_the_learned_potentials": {"cell_angstrom": [10.5, 10.5, 30.0], "elements": "Si Si O O Si O O Si O Si Si Si O O O O Si Si O O O O Si O O O O O Si O Si O O O O O Si O Si O Si O O O O O O O O O Si O Si Si Si Si O Si O O O O O Si Si O O O O O O Si O O O O O O Hf O O O O O Hf O O Hf O Hf O O Hf O O O Hf Hf O Hf Hf O O Hf O O O O Hf Hf O Hf Hf Hf O O O O Hf O O O O O O O Hf O Hf Hf O O Hf O O O O Hf Hf Hf O Hf O O O O O Dy O Dy O Pa O O O O Pa O O O Pa O Dy O O O Pa Dy", "tags": "100111101110010111010010101001011010100111000111111010001110000100111010112212212112222221111121121222211212222121211112221111112122212121211122111111111111111111111111", "positions_angstrom": [[8.065, 2.266, 11.849], [10.06, 7.42, 6.51], [2.42, 7.739, 7.648], [3.553, 8.106, 9.973], [2.564, 5.536, 14.39], [0.58, 3.479, 9.619], [6.08, 5.397, 10.299], [6.4, 3.985, 7.056], [7.625, 0.983, 10.984], [2.392, 1.485, 12.213], [10.28, 0.802, 13.18], [7.18, 6.887, 6.203], [9.618, 8.591, 7.562], [3.5, 6.879, 14.215], [2.889, 2.609, 8.572], [0.602, 9.332, 9.886], [3.271, 7.744, 11.503], [7.476, 4.731, 9.842], [6.654, 5.325, 6.114], [9.185, 5.43, 12.796], [2.307, 5.9, 5.852], [6.117, 7.909, 5.473], [4.837, 4.987, 11.289], [0.992, 3.598, 7.046], [4.005, 4.082, 10.247], [8.722, 7.001, 5.644], [9.776, 7.62, 11.472], [6.251, 1.048, 8.62], [8.091, 9.01, 7.926], [5.313, 4.282, 12.602], [3.432, 8.661, 8.498], [2.039, 0.694, 10.828], [2.192, 3.03, 12.112], [0.709, 1.144, 8.494], [7.935, 3.5, 10.825], [4.889, 4.062, 7.626], [8.592, 6.579, 11.791], [2.571, 5.163, 8.327], [4.986, 8.916, 6.098], [4.456, 9.013, 15.357], [1.522, 0.094, 9.417], [4.213, 8.765, 12.397], [0.806, 8.001, 5.606], [0.138, 6.085, 7.27], [6.625, 2.439, 6.475], [9.34, 0.785, 14.516], [10.145, 9.982, 12.262], [7.263, 7.279, 12.445], [3.362, 4.254, 14.848], [8.53, 5.885, 10.283], [4.711, 8.562, 16.94], [2.778, 10.134, 8.491], [0.33, 8.8, 11.401], [1.266, 2.675, 8.381], [3.678, 4.028, 8.692], [6.469, 0.862, 6.995], [1.375, 5.419, 13.266], [4.861, 10.264, 12.16], [9.693, 2.082, 12.221], [7.447, 4.266, 8.255], [7.717, 10.283, 6.939], [4.834, 8.659, 7.704], [3.55, 8.438, 5.411], [6.75, 0.194, 9.905], [1.484, 5.181, 7.101], [7.299, 7.582, 7.689], [3.869, 6.271, 11.655], [7.703, 9.47, 9.424], [1.378, 0.942, 13.41], [5.354, 0.035, 6.07], [5.375, 10.265, 10.638], [2.321, 7.546, 6.033], [0.629, 8.461, 17.259], [7.979, 2.688, 18.724], [3.643, 4.353, 24.538], [6.088, 7.847, 24.585], [8.22, 0.815, 20.752], [6.408, 6.095, 22.773], [7.524, 0.848, 23.053], [3.897, 0.967, 12.578], [3.687, 6.092, 22.577], [2.717, 9.756, 18.94], [2.404, 7.913, 20.956], [8.941, 9.595, 22.576], [7.525, 4.346, 23.059], [8.895, 7.848, 24.534], [3.642, 0.848, 24.528], [2.276, 7.844, 23.055], [6.083, 0.843, 24.578], [1.134, 4.201, 19.052], [4.78, 7.68, 20.039], [2.548, 2.663, 18.776], [9.035, 9.372, 20.384], [7.475, 9.158, 15.036], [8.889, 0.85, 24.53], [5.887, 4.472, 17.156], [1.449, 8.07, 19.006], [10.189, 6.095, 24.162], [1.759, 8.15, 11.932], [2.276, 4.347, 23.059], [4.941, 9.593, 24.157], [6.406, 2.598, 22.771], [1.161, 9.596, 22.775], [6.403, 4.065, 18.988], [8.917, 6.987, 16.102], [6.087, 4.342, 24.589], [0.368, 9.888, 19.834], [8.935, 2.601, 22.577], [4.938, 6.094, 24.165], [2.273, 0.847, 23.058], [3.686, 2.603, 22.579], [8.734, 6.131, 20.383], [7.528, 7.845, 23.059], [3.735, 2.704, 20.41], [1.157, 6.095, 22.768], [0.18, 4.128, 17.388], [0.242, 2.248, 19.725], [10.461, 3.432, 14.668], [9.008, 2.731, 20.476], [8.893, 4.353, 24.535], [3.689, 9.593, 22.573], [1.156, 2.596, 22.768], [2.806, 0.928, 20.886], [7.785, 7.848, 20.984], [2.446, 4.26, 20.94], [10.092, 4.61, 20.293], [1.406, 0.839, 18.855], [6.082, 10.136, 13.196], [10.188, 9.595, 24.164], [3.612, 6.171, 20.461], [0.838, 7.843, 24.585], [0.832, 0.847, 24.586], [4.938, 2.596, 24.164], [4.859, 4.605, 20.171], [0.836, 4.343, 24.585], [7.611, 4.287, 20.914], [3.645, 7.846, 24.527], [4.004, 9.475, 20.467], [10.187, 2.596, 24.162], [7.207, 5.97, 16.697], [5.343, 2.294, 19.192], [7.079, 0.756, 14.63], [6.412, 9.594, 22.765], [8.935, 6.098, 22.576], [1.542, 6.128, 15.625], [10.102, 7.484, 19.813], [6.345, 5.956, 14.774], [0.454, 4.083, 11.651], [5.194, 9.9, 17.706], [2.189, 8.241, 15.458], [5.697, 1.758, 15.433], [5.898, 7.838, 14.08], [5.692, 10.464, 20.274], [7.307, 2.293, 13.266], [5.962, 7.548, 16.843], [7.645, 5.773, 18.718], [10.048, 5.335, 14.969], [7.898, 0.833, 16.636], [2.091, 6.066, 19.062], [8.24, 9.504, 18.54], [9.397, 9.266, 16.248], [3.292, 7.917, 17.358], [5.409, 3.777, 14.686], [0.32, 0.757, 17.203], [8.311, 4.371, 15.904], [0.138, 8.842, 14.768], [6.699, 0.6, 18.537], [9.564, 2.45, 16.459]]}, "structure_after_r2SCAN": {"cell_angstrom": [10.5, 10.5, 30.0], "elements": "Si Si O O Si O O Si O Si Si Si O O O O Si Si O O O O Si O O O O O Si O Si O O O O O Si O Si O Si O O O O O O O O O Si O Si Si Si Si O Si O O O O O Si Si O O O O O O Si O O O O O O Hf O O O O O Hf O O Hf O Hf O O Hf O O O Hf Hf O Hf Hf O O Hf O O O O Hf Hf O Hf Hf Hf O O O O Hf O O O O O O O Hf O Hf Hf O O Hf O O O O Hf Hf Hf O Hf O O O O O Dy O Dy O Pa O O O O Pa O O O Pa O Dy O O O Pa Dy", "tags": "100111101110010111010010101001011010100111000111111010001110000100111010112212212112222221111121121222211212222121211112221111112122212121211122111111111111111111111111", "positions_angstrom": [[8.143, 2.252, 11.799], [10.06, 7.42, 6.51], [2.42, 7.739, 7.648], [3.619, 8.111, 9.968], [2.957, 5.441, 14.406], [0.625, 3.465, 9.65], [6.131, 5.451, 10.28], [6.4, 3.985, 7.056], [7.687, 0.972, 10.952], [2.538, 1.426, 12.189], [10.394, 0.779, 13.071], [7.18, 6.887, 6.203], [9.618, 8.591, 7.562], [3.951, 6.757, 14.239], [2.889, 2.609, 8.572], [0.681, 9.308, 9.871], [3.372, 7.713, 11.482], [7.51, 4.737, 9.83], [6.654, 5.325, 6.114], [9.484, 5.397, 12.772], [2.307, 5.9, 5.852], [6.117, 7.909, 5.473], [4.907, 4.968, 11.256], [0.992, 3.598, 7.046], [4.084, 4.05, 10.226], [8.722, 7.001, 5.644], [9.969, 7.538, 11.413], [6.251, 1.048, 8.62], [8.091, 9.01, 7.926], [5.423, 4.276, 12.563], [3.432, 8.661, 8.498], [2.113, 0.691, 10.804], [2.436, 2.977, 12.103], [0.709, 1.144, 8.494], [7.908, 3.498, 10.83], [4.889, 4.062, 7.626], [8.802, 6.496, 11.76], [2.571, 5.163, 8.327], [4.986, 8.916, 6.098], [4.723, 9.023, 15.456], [1.545, 0.106, 9.406], [4.375, 8.646, 12.408], [0.806, 8.001, 5.606], [0.138, 6.085, 7.27], [6.625, 2.439, 6.475], [9.506, 0.726, 14.44], [10.205, 9.936, 12.21], [7.492, 7.225, 12.42], [3.704, 4.147, 14.908], [8.624, 5.828, 10.269], [5.035, 8.369, 16.938], [2.778, 10.134, 8.491], [0.453, 8.768, 11.379], [1.266, 2.675, 8.381], [3.678, 4.028, 8.692], [6.469, 0.862, 6.995], [1.74, 5.344, 13.296], [4.986, 10.159, 12.178], [9.783, 2.046, 12.129], [7.447, 4.266, 8.255], [7.717, 10.283, 6.939], [4.834, 8.659, 7.704], [3.55, 8.438, 5.411], [6.785, 0.193, 9.887], [1.484, 5.181, 7.101], [7.299, 7.582, 7.689], [3.887, 6.213, 11.611], [7.729, 9.462, 9.426], [1.473, 0.916, 13.342], [5.354, 0.035, 6.07], [5.438, 10.236, 10.649], [2.321, 7.546, 6.033], [1.02, 8.359, 17.081], [8.396, 2.486, 18.485], [4.096, 4.1, 24.256], [6.541, 7.594, 24.304], [8.618, 0.571, 20.432], [6.861, 5.842, 22.492], [7.978, 0.594, 22.772], [3.988, 0.819, 12.624], [4.14, 5.839, 22.296], [3.108, 9.568, 18.656], [2.859, 7.693, 20.664], [9.394, 9.342, 22.295], [7.978, 4.093, 22.778], [9.348, 7.595, 24.253], [4.095, 0.595, 24.247], [2.729, 7.591, 22.774], [6.536, 0.59, 24.297], [1.608, 3.95, 18.784], [5.279, 7.446, 19.928], [2.993, 2.39, 18.502], [9.509, 9.107, 20.137], [7.748, 9.022, 14.937], [9.342, 0.596, 24.248], [6.256, 4.388, 16.953], [1.899, 7.827, 18.761], [10.642, 5.842, 23.881], [1.892, 8.184, 11.964], [2.729, 4.093, 22.778], [5.394, 9.34, 23.875], [6.86, 2.344, 22.49], [1.614, 9.343, 22.494], [6.833, 3.898, 18.746], [9.309, 6.895, 15.947], [6.54, 4.089, 24.307], [0.812, 9.667, 19.631], [9.388, 2.348, 22.296], [5.392, 5.841, 23.883], [2.726, 0.594, 22.776], [4.139, 2.35, 22.297], [9.195, 5.897, 20.132], [7.981, 7.592, 22.777], [4.201, 2.399, 20.126], [1.61, 5.842, 22.486], [0.615, 3.951, 17.121], [0.684, 2.034, 19.48], [10.742, 3.321, 14.458], [9.463, 2.525, 20.216], [9.346, 4.1, 24.253], [4.142, 9.34, 22.291], [1.609, 2.343, 22.486], [3.158, 0.692, 20.617], [8.233, 7.601, 20.719], [2.913, 3.966, 20.661], [10.539, 4.37, 20.013], [1.8, 0.608, 18.601], [6.227, 10.028, 13.191], [10.641, 9.342, 23.883], [4.069, 5.932, 20.204], [1.291, 7.59, 24.303], [1.285, 0.594, 24.305], [5.391, 2.343, 23.882], [5.309, 4.357, 19.947], [1.289, 4.09, 24.304], [8.057, 4.057, 20.648], [4.098, 7.593, 24.246], [4.489, 9.282, 20.127], [10.64, 2.343, 23.88], [7.597, 5.855, 16.509], [5.768, 2.142, 18.768], [7.278, 0.623, 14.581], [6.865, 9.341, 22.484], [9.388, 5.844, 22.295], [1.929, 6.075, 15.598], [10.535, 7.258, 19.554], [6.728, 5.837, 14.616], [0.678, 4.012, 11.691], [5.566, 9.469, 18.02], [2.54, 8.18, 15.377], [5.974, 1.645, 15.46], [6.153, 7.722, 14.049], [5.953, 10.637, 20.262], [7.43, 2.222, 13.252], [6.283, 7.4, 16.598], [8.07, 5.597, 18.498], [10.468, 5.224, 14.901], [8.192, 0.632, 16.564], [2.508, 5.8, 18.852], [8.635, 9.294, 18.328], [9.737, 9.169, 16.107], [3.66, 7.608, 17.311], [5.74, 3.672, 14.609], [0.613, 0.571, 16.992], [8.718, 4.271, 15.808], [0.509, 8.817, 14.649], [7.124, 0.446, 18.472], [9.87, 2.313, 16.273]]}, "notes_on_the_results": {"known_limit": "Where our DFT code holds a lanthanide's 4f shell in the core, it uses pslibrary's PAW files with an added f projector. That projector was set by agreement with VASP, so a repeat in VASP isn't wholly independent. "}, "run_times": ["melt and quench of 2 cells with the learned potential PET-MAD, 64 runs (168 atoms): 2,068 to 5,717 s each on 4 vCPUs (AMD EPYC, Intel Xeon).", "r²SCAN relaxation in our DFT code, 128 runs (168 atoms): 324 to 1,745 s each on 16 vCPUs (AMD EPYC, Intel Xeon).", "HSE06 single point in our DFT code, 4 runs (168 atoms): 558 to 1,203 s each on 16 vCPUs (AMD EPYC, Intel Xeon)."]}